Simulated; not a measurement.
{"formula": "AuSn2Te", "space_group": "R3m", "property": "electric field gradients and quadrupole couplings", "method": {"name": "r²SCAN+rVV10", "program": "dft", "known_error": "These runs use's own PAW data, which differ from the ground state's."}, "notes": ["The gradients are for atoms at rest. Vzz is the tensor's principal value of largest size. A coupling is the size of eQVzz/h, for the isotope's tabulated quadrupole moment Q (Stone, IAEA, INDC(NDS)-0833, 2021). A site's number counts its element's sites in the structure's order.", "Spin–orbit coupling is left out, which can move the gradients at and beside Au, Sn and Te. In our tests it moved some heavy elements' by next to nothing, and Bi's in Bi₂Se₃ by over half."], "caution": "Some of these results are doubtful; see the notes after them.", "structure": {"cell": {"a": 4.022, "c": 22.499}, "sites": [["Au", "3a", 0, 0, 0], ["Sn", "3a", 0, 0, 0.4055], ["Sn", "3a", 0, 0, 0.595], ["Te", "3a", 0, 0, 0.17]], "relaxed_in": "r²SCAN+rVV10", "starting_structure": "a calculated one from the Alexandria database"}, "values": {"sites": {"Au": {"Vzz_1e21_V_per_m2": -7.46, "asymmetry": 0.0, "Vzz_axis": "along c", "isotope": "197Au", "quadrupole_coupling_size_MHz": 98.6, "highest_NQR_line_MHz": 49.3}, "Sn1": {"Vzz_1e21_V_per_m2": 0.86, "asymmetry": 0.0}, "Sn2": {"Vzz_1e21_V_per_m2": 1.32, "asymmetry": 0.0}, "Te": {"Vzz_1e21_V_per_m2": 12.7, "asymmetry": 0.0}}}, "ground_state": {"method": "r²SCAN+rVV10", "program": "dft", "energy_above_hull_meV_per_atom": 107, "magnetic_order": "none"}, "notes_on_the_results": {"notes": ["By Löwdin's projections in the DFT code, Au's d orbitals hold 9.62 electrons, and dxy + dx²−y² − (dxz + dyz)/2 − dz² is +0.01, with z along the axis of Vzz. These counts move charge from anions to cations, so they compare only between sites with like neighbours, and to about 0.03 electron. A positive imbalance makes Vzz more positive, but uneven p orbitals, which aren't counted, often outweigh it.", "The gradient at Au is less sure than the known error says. Those of linear gold(I) were 11 to 38% too small, and those of square-planar gold(III) up to 1.9 mm/s off, most of all where the measured one is near zero.", "At Sn1, Sn2 and Te, a coarser mesh of k-points may change the gradient by up to a quarter, or by 0.04 × 10²¹ V/m² where it is small."]}, "run_times": {"this_property": ["r²SCAN+rVV10 single point with electric field gradients (4 atoms, 10,800 k-points): 86 s on 4 vCPUs (Intel Xeon).", "r²SCAN+rVV10 single point with electric field gradients on a coarser k-mesh as a check (4 atoms, 4,000 k-points): 78 s on 4 vCPUs (Intel Xeon).", "r²SCAN+rVV10 single point (4 atoms, 2,646 k-points): 60 s on 4 vCPUs (Intel Xeon).", "Together these used 15 vCPU-minutes."]}}